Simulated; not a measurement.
{"formula": "Ba3DyInS6", "space_group": "R-3c", "property": "band gap", "method": {"name": "HSE06, without phonons or spin–orbit coupling", "program": "our DFT code", "known_error": "In our tests on six semiconductors with 4f electrons in the core, HSE06's gap was narrower than the measured one, mostly an edge of absorption, by 0.35 eV on average and by up to 0.6."}, "notes": ["Real 4f levels can lie within the gap, and absorb light below it.", "The gap with spin–orbit coupling isn't calculated, since our PAW files with 4f electrons in the core are only scalar-relativistic.", "Spin–orbit coupling, which is left out, may narrow this gap.", "Coordinates of k are in the reciprocal axes of the conventional cell.", "The remaining notes are on the crystal's structure and ground state.", "Dy is calculated as trivalent, with its 4f electrons held in the core, so their moment and levels are left out. Its PAW file is pslibrary's, regenerated with an added f projector that was set by agreement with VASP."], "structure": {"cell": {"a": 12.097, "c": 13.759}, "sites": [["Ba", "18e", 0.3814, 0, 0.25], ["Dy", "6a", 0, 0, 0.25], ["In", "6b", 0, 0, 0], ["S", "36f", 0.0276, 0.1834, 0.3824]], "relaxed_in": "r²SCAN+rVV10", "starting_structure": "a guess, made by putting other elements into another crystal's structure, and relaxing or resizing it with learned potentials"}, "values": {"band_gap_eV": 3.47, "gap_type": "indirect", "valence_top_at": "zone-boundary point k = (0.5, 0.5, 0)", "conduction_bottom_at": "Γ", "least_direct_gap_eV": 3.64, "least_direct_gap_at": "zone-boundary point k = (0.5, 0.5, 0)", "band_gap_with_spin_orbit_eV": null}, "ground_state": {"method": "r²SCAN+rVV10", "program": "our DFT code", "energy_above_hull_meV_per_atom": 0, "band_gap_eV": 2.92, "magnetic_order_without_4f_moments": "none"}, "run_times": {"this_property": ["Our DFT code, HSE06 single point with band energies (22 atoms, 3×3×3 k-mesh, bands at 3 k-points): 3.4 min on 16 vCPUs (Intel Xeon)."]}}